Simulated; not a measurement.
{"formula": "MgAl2TeO6", "space_group": "C2/c", "property": "relaxed structure and formation energy", "method": {"name": "r²SCAN", "program": "dft", "known_error": "On oxides and halides in our tests, it missed measured formation enthalpies by 0.07 eV per atom and volumes by 1% on average. Its competing phases and elements may have used one too. Put on one zero, their energies agreed within 0.13 meV per atom in nine of ten, but about one magnetic run in fifty ended in another state."}, "notes": ["A learned potential took the relaxation's first steps, and DFT finished it. No distortion of lower symmetry was looked for, except any that an order of spins or orbitals brings, so the crystal may be unstable against one.", "The values with spin–orbit coupling rest on a further run, with no atom moved. All the others leave it out.", "The hull is built from a list of measured and predicted phases of these elements, in the same method. Most of those were relaxed by a learned potential and then loosely by DFT, which in a few left the potential's cell as it was.", "A label such as O1 counts that element's sites, in the structure's order.", "The formation energy is relative to hcp Mg, fcc Al, trigonal Te and O₂ molecules.", "Our list of phases has no other structure of this formula, so none was compared.", "The gap in r²SCAN is typically 20 to 30% too narrow, by our tests."], "values": {"formation_energy_eV_per_atom": -2.545, "energy_above_hull_meV_per_atom": 72, "cohesive_energy_eV_per_atom": 5.37, "band_gap_eV": 3.72, "gap_is_direct": false, "least_direct_gap_eV": 3.77, "density_g_per_cm3": 4.35, "volume_Å3_per_atom": 11.52, "magnetic_order": "none", "formation_energy_with_spin_orbit_eV_per_atom": -2.539, "band_gap_with_spin_orbit_eV": 3.67, "least_direct_gap_with_spin_orbit_eV": 3.73, "dimensions_of_bonding": 3, "is_polar": false, "nearest_neighbours_Å": {"Al–O": 1.73, "Te–O": 1.99, "Mg–O": 2.01}, "neighbours": {"Mg": "6 O (2 at 2.01, 2 at 2.17 and 2 at 2.19 Å) [MgO₆ octahedron, angles 74 to 103°]", "Al": "4 O at 1.73 to 1.83 Å [AlO₄ tetrahedron, angles 104 to 117°]", "Te": "4 O (2 at 1.99 and 2 at 2.08 Å)", "O1": "1 Al at 1.83 Å, 1 Te at 1.99 Å and 2 Mg at 2.17 and 2.19 Å", "O2": "1 Al at 1.77 Å, 1 Mg at 2.01 Å and 1 Te at 2.08 Å", "O3": "2 Al at 1.73 and 1.74 Å (133° apart)"}, "shortest_distances_of_other_pairs_Å": {"Mg–Mg": 3.18, "Al–Al": 3.19, "Mg–Al": 3.37}, "lowest_mixture_of_other_formulas": [{"formula": "Mg2Te3O8", "space_group": "C2/c", "share_of_atoms": 0.433, "formation_energy_eV_per_atom": -1.742, "structure_is_from": "the Materials Project"}, {"formula": "Al2O3", "space_group": "R-3c", "share_of_atoms": 0.333, "formation_energy_eV_per_atom": -3.308, "structure_is_from": "the Materials Project"}, {"formula": "MgAl2O4", "space_group": "Fd-3m", "share_of_atoms": 0.233, "formation_energy_eV_per_atom": -3.254, "structure_is_from": "the Materials Project"}], "energy_above_that_mixture_meV_per_atom": 72}, "structure": {"cell": {"a": 10.083, "b": 8.618, "c": 5.475, "beta": 104.35}, "sites": [["Mg", "4e", 0, 0.0938, 0.25], ["Al", "8f", 0.2089, 0.405, 0.2597], ["Te", "4e", 0, 0.7186, 0.25], ["O", "8f", 0.1047, 0.1087, 0.6469], ["O", "8f", 0.1198, 0.2398, 0.1125], ["O", "8f", 0.1653, 0.4454, 0.54]], "relaxed_in": "r²SCAN", "before_relaxation": {"source": "a calculated one from the Alexandria database", "space_group": "C2/c", "cell": {"a": 10.124, "b": 8.756, "c": 5.512, "beta": 104.11}, "sites": [["Mg", "4e", 0, 0.0936, 0.25], ["Al", "8f", 0.2075, 0.4053, 0.2606], ["Te", "4e", 0, 0.7182, 0.25], ["O", "8f", 0.1056, 0.1078, 0.6462], ["O", "8f", 0.1198, 0.2406, 0.1139], ["O", "8f", 0.1621, 0.446, 0.5409]]}}, "notes_on_the_results": {"notes": ["Through its 6 O, Mg shares edges with 2 Mg and 3 Te, and corners with 6 Al. Through its 4 O, Al shares corners with 3 Mg, 2 Al (Al–O–Al 133°) and 2 Te. Through its 4 O, Te shares edges with 3 Mg, and corners with 4 Al.", "No moments survive from a start with parallel spins.", "The band gap is indirect, from a point near k = (0.49, 0, 0.24) to the zone-boundary point k = (1, 0, 0). The least direct gap lies at the zone-boundary point k = (1, 0, 0). Here k is in the reciprocal axes of the conventional cell."]}, "run_times": {"relaxation_and_ground_state": ["The learned potential PET-MAD, first guess at the structure, which DFT may not use (20 atoms): 19 s on 4 vCPUs (AMD EPYC).", "r²SCAN single point, 2 runs (20 atoms): 7 s (30 k-points) and 14 s (48 k-points, spin-polarised) on 4 vCPUs (AMD EPYC).", "r²SCAN single point (20 atoms, 180 k-points): 9 s on 16 vCPUs (AMD EPYC).", "r²SCAN relaxation (20 atoms, 48 k-points, 7 steps): 8 s on 16 vCPUs (AMD EPYC).", "r²SCAN single point with band energies (20 atoms, 48 k-points, bands at 79 k-points): 9 s on 16 vCPUs (AMD EPYC).", "r²SCAN single point with band energies (20 atoms, 48 k-points, bands at 25 k-points): 11 s on 4 vCPUs (AMD EPYC).", "r²SCAN+SOC single point with band energies (20 atoms, 30 k-points, bands at 13 k-points): 16 s on 16 vCPUs (AMD EPYC).", "Together these used 15 vCPU-minutes."]}}